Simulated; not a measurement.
{"formula": "PtZn2Ga8", "space_group": "C2/m", "property": "optical response and colour of a metal", "method": {"name": "r²SCAN", "program": "dft", "known_error": "In our tests on 21 metals, its reflectance near 633 nm missed the measured one by 4 percentage points in the median, but by 19 to 28 in copper, TiN and AuAl₂, and in an earlier test by 38 in VN."}, "notes": ["The spectrum is that of independent particles, without local fields or spin–orbit coupling. The free electrons' damping isn't calculated, but taken as 0.1 eV. The transitions between bands are smeared by 0.1 eV, and their lifetimes, which would smooth peaks and dips, are left out.", "A reflectance is a flat surface's at normal incidence, and the colour is that of its mirror reflection in daylight. They and ε are means over polarisations. The film is free-standing and has that mean ε, and the sunlight is AM1.5G. The sphere is far smaller than the wavelength, and a value for a range is a mean over photon energy.", "The lowest plasmon is taken as the first energy at which ε₁ rises through zero with an ε₂ under 2, or under 5 if that zero is sharp. The strongest peak of energy loss can lie far higher. Over 8 eV ε₁ often grazes zero, so the plasmon can be many eV wide, and another zero could have counted. Its energy hasn't been tested against measurement."], "structure": {"cell": {"a": 10.55, "b": 8.107, "c": 4.742, "beta": 103.05}, "sites": [["Pt", "2a", 0, 0, 0], ["Zn", "4i", 0.1248, 0, 0.5543], ["Ga", "4i", 0.2484, 0, 0.138], ["Ga", "4i", 0.3729, 0, 0.7054], ["Ga", "8j", 0.0636, 0.2823, 0.7865]], "relaxed_in": "r²SCAN", "starting_structure": "a calculated one from the Alexandria database"}, "values": {"unscreened_plasma_energy_of_free_electrons_eV": 5.58, "least_unscreened_plasma_energy_over_polarisations_eV": 4.4, "polarisation_of_plasmon_and_onset": "in the direction in which the crystal conducts best", "lowest_plasmon_eV": 14.06, "interband_onset_eV": null, "reflectance_percent": {"450 nm": 71, "550 nm": 71, "633 nm": 70, "650 nm": 70}, "permittivity_at_633_nm": {"ε1": -14, "ε2": 34}, "interband_ε2": {"0.5 eV": 105, "0.75 eV": 73, "1 eV": 57, "1.25 eV": 44, "1.5 eV": 43, "2 eV": 33, "3 eV": 17, "5 eV": 4.8}, "plasmonic_quality_−ε1/ε2_at_633_nm": 0.42, "colour_CIELAB": {"L*": 87, "a*": 0, "b*": 0, "C*": 0}, "sunlight_absorbed_by_an_opaque_piece_percent": 28, "daylight_through_a_10_nm_film_percent": 13, "width_of_hyperbolic_range_eV": 0.0, "absorption_of_a_small_sphere_in_water_um2_per_um3": {"400 to 700 nm": 8.3, "700 to 1350 nm": 2.9}, "mean_interband_ε2_from_800_to_2500_nm": 60}, "ground_state": {"method": "r²SCAN", "program": "dft", "energy_above_hull_meV_per_atom": 93, "magnetic_order": "none"}, "notes_on_the_results": {"notes": ["The free electrons' plasma energy is 5.58 eV (6.8 perpendicular to the ab plane, 5.3 along b and 4.4 along a). The plasmon is given for light polarised in the direction in which the crystal conducts best. With the transitions between bands, the lowest plasmon lies at 14.06 eV, where that polarisation's ε₁ rises through zero and ε₂, with the free electrons' part, is 0.42.", "For light polarised in the direction in which the crystal conducts best, the ε₂ of the transitions between bands is already over 1 at 0.3 eV, the lowest energy that is looked at, so no onset is given. A clear window, in which it stays under 1 just above the plasmon, is looked for only where the plasmon lies under 5 eV.", "At 633 nm, by axis, ε is −32 + 31i perpendicular to the ab plane, −6.9 + 32i along b and −3.9 + 39i along a. Depending on the polarisation, the reflectance runs from 65 to 80%, a contrast of 15 points.", "The absorption of a small sphere of it in water has no strong, clear peak between 0.5 and 5 eV, but rises to 81 μm² per μm³ by 5 eV. The sphere's plasmon needs ε₁ near −3.5 and a small ε₂.", "From 1.27 eV to 1.84 eV, ε₁ is negative for one polarisation and positive for another. But to count as hyperbolic it has to be larger in size than ε₂ in both, and no such range is 0.05 eV wide. Within that stretch it comes nearest at 1.40 eV, where ε is −39 + 55i nearly perpendicular to the ab plane and 2.4 + 40i at 4° from a."]}, "run_times": {"this_property": ["r²SCAN single point with independent-particle optics (11 atoms, 320 k-points, 80-point k-mesh for the optics, 138 bands, k·p interpolation between the k-points): 38 s on 16 vCPUs (AMD EPYC)."]}}